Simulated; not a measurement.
{"material": "amorphous SiO₂/largely crystalline HfO₂ with an oxide layer of 50% C and 50% Ta", "family": "dipole layers between amorphous silica and largely crystalline hafnia", "design": {"dopant": "Ta", "codopant": "C", "share": 50}, "added_cations_1e14_per_cm2": {"C": 3.63, "Ta": 3.63}, "method": "Learned potentials made this structure. NEP89 quenched the two films, and PET-MAD relaxed them, and then, with every mass set to 25 u, melted the middle of the stack at 5000 K, held it at 3200 K for 4.5 ps, cooled it to 1400 K in 9 ps and then to 100 K, and relaxed it. r²SCAN at 500 eV (PAW, Γ point, dipole correction) then relaxed it for up to 12 steps, towards 0.12 eV/Å. Atoms tagged 0 stayed where the potentials put them, and those tagged 2 moved as one body. The undoped stacks' and crystalline oxides' values were calculated beforehand in the DFT code, with the same PAW files. A threshold shift is the vacuum step of a blank, which is the same stack with a layer of HfO₂, less this stack's. In trials with C alone, no chain of bonds joined the silica to the hafnia in 12 of 16 cells. The shift of such a cell is that of two separate faces with the oxide between them, and not of a bonded gate stack. About half of the carbon was free CO₂.", "check_against_measurements": "This method missed its check: for six elements, differences between mean shifts were 0.32 V off, where 0.25 was allowed and predicting no change gives 0.44. That supports a large change's direction, and not its size. The other quantities are unchecked.", "limits": "There is no silicon channel, gate metal or fixed charge, and the layer was put at the interface by hand. The potentials have no explicit long-range electrostatics. PET-MAD's energies favour large dipoles more than r²SCAN's do, so it probably exaggerates differences between layers. The slab's free faces can set its gap. The melt's height is fixed by an assumed volume for each oxide, which the added thickness mostly repeats.", "note": "This is one small glass. Its step scatters from glass to glass by 0.6 to 1.2 V, depending on the layer, so only the mean of many is a prediction. A state's shares are as the DFT code divides it among the atoms, and another division would give other shares.", "zero_of_the_shifts": "The blank only adds HfO₂ to HfO₂, which should shift nothing, yet its vacuum step lies 0.26 ± 0.05 V from that of the stack with no layer, for an unknown cause. So the zero of these shifts is unsure by about that much, and those from the blank were mostly more negative than the measured ones.", "threshold_shift_of_all_cells_V": {"mean": -0.28, "standard_error": 0.088, "cells": 122, "mean_from_the_stack_with_no_layer": -0.017}, "r2SCAN": {"vacuum_step_hafnia_less_silica_eV": -1.268, "slab_gap_eV": 4.275, "highest_filled_state_shares": {"O": 0.96, "Si": 0.0, "Hf": 0.03, "Ta": 0.0, "C": 0.0}, "lowest_empty_state_shares": {"O": 0.44, "Si": 0.0, "Hf": 0.55, "Ta": 0.0, "C": 0.0}, "threshold_shift_V": -0.372, "largest_force_left_eV_per_angstrom": 0.621, "dopants": {"C": {"effective_coordination_number": 2.0, "oxygen_bond_angstrom": 1.162, "share_of_its_oxygens_on_Si": 0.0, "share_of_its_oxygens_on_Hf": 0.0}, "Ta": {"effective_coordination_number": 4.36, "oxygen_bond_angstrom": 1.888, "share_of_its_oxygens_on_Si": 0.44, "share_of_its_oxygens_on_Hf": 0.56}}, "Si_O_Si_bridges": 44, "oxygens_on_one_Si": 8, "O_O_bonds": 0}, "HSE06_on_that_structure": {"vacuum_step_hafnia_less_silica_eV": -1.395, "slab_gap_eV": 5.296}, "structure_from_the_learned_potentials": {"cell_angstrom": [10.5, 10.5, 30.0], "elements": "O O Si O Si O Si O O O O Si O Si O O Si O O O O O O Si O O O O Si O O O Si Si Si O O Si O O Si O Si O O Si Si O O Si O Si Si O Si Si O O O O O O O O O O O Si O O Si Si O O Hf Hf O O O Hf Hf O O O O Hf Hf O Hf O Hf Hf O O O O O O O Hf Hf O O O O O O O O O Hf Hf O O O Hf Hf O O Hf O Hf O O O O Hf O Hf Hf O Hf Hf O O O O O Hf O Hf O O O Ta O Ta O O O O O O O Ta O C O O O O O O Ta C O O C O C", "tags": "00001100111011010101000000110000100001011011001110101111010001100100101011122122111212212221211121221111211112211212122221222111222112221212122111111111111111111111111111", "positions_angstrom": [[2.664, 7.051, 7.443], [5.564, 3.476, 7.915], [6.219, 0.589, 6.945], [2.446, 10.055, 8.855], [3.954, 4.295, 11.719], [6.018, 0.239, 10.326], [6.163, 3.412, 6.414], [1.375, 8.033, 5.41], [7.175, 9.812, 12.617], [6.57, 6.758, 10.072], [7.292, 5.268, 14.867], [8.824, 4.387, 7.232], [4.619, 5.814, 11.739], [5.363, 2.148, 13.385], [7.292, 1.156, 8.057], [0.31, 5.641, 11.345], [5.41, 6.345, 5.921], [3.999, 7.231, 9.714], [6.736, 7.254, 5.611], [0.391, 10.138, 10.073], [0.376, 8.959, 7.662], [8.032, 5.595, 7.912], [9.531, 3.603, 8.472], [0.558, 3.048, 8.494], [3.46, 4.846, 8.493], [6.916, 9.828, 6.21], [5.016, 2.03, 14.995], [8.06, 1.895, 10.649], [0.179, 8.973, 6.064], [4.008, 6.889, 5.227], [3.392, 2.081, 8.515], [5.607, 4.732, 5.597], [0.793, 4.085, 11.421], [7.649, 8.38, 6.402], [3.836, 6.4, 8.37], [9.908, 4.815, 6.092], [5.872, 1.86, 5.948], [7.58, 10.04, 14.204], [5.21, 6.528, 7.519], [1.17, 7.693, 9.816], [9.657, 9.775, 11.018], [7.77, 8.082, 8.012], [5.155, 7.095, 10.843], [9.169, 6.76, 9.773], [9.162, 8.438, 5.765], [3.307, 0.58, 7.892], [7.796, 6.793, 8.973], [9.699, 0.425, 12.137], [10.118, 3.272, 12.317], [0.934, 4.253, 5.986], [2.331, 4.247, 11.937], [4.21, 3.451, 8.778], [7.444, 0.715, 9.67], [4.479, 3.429, 12.964], [1.142, 9.154, 9.058], [5.779, 10.058, 11.794], [0.987, 2.714, 5.364], [4.474, 3.527, 10.382], [1.383, 4.032, 7.516], [1.86, 5.415, 5.353], [4.829, 0.07, 7.641], [0.98, 3.217, 10.043], [8.387, 9.921, 10.004], [2.594, 0.757, 6.437], [7.766, 3.491, 6.433], [7.703, 7.558, 17.49], [0.278, 0.039, 5.557], [2.464, 6.873, 5.823], [5.142, 8.554, 11.594], [0.528, 1.597, 7.746], [10.433, 7.065, 10.687], [1.073, 1.298, 6.216], [7.565, 4.17, 20.51], [4.828, 3.554, 21.111], [1.339, 6.73, 19.39], [2.531, 8.758, 24.353], [1.06, 8.761, 22.959], [7.59, 9.446, 19.734], [9.031, 8.769, 22.752], [2.533, 1.756, 24.352], [7.333, 0.695, 18.447], [8.91, 1.654, 19.378], [10.465, 5.343, 19.086], [1.385, 0.009, 24.773], [3.578, 8.97, 14.112], [2.532, 5.254, 24.35], [10.448, 3.507, 23.237], [10.178, 8.344, 18.654], [7.785, 5.26, 24.337], [3.83, 7.007, 24.722], [5.195, 7.008, 23.247], [0.463, 1.51, 19.96], [3.828, 0.007, 24.728], [1.437, 1.317, 15.168], [0.397, 8.828, 16.198], [10.427, 7.036, 21.11], [9.032, 1.758, 22.755], [5.966, 9.85, 17.711], [1.063, 5.257, 22.954], [5.192, 0.008, 23.249], [9.203, 5.292, 20.573], [4.561, 10.43, 21.034], [2.678, 6.807, 20.937], [3.273, 9.963, 16.693], [3.777, 8.762, 22.767], [8.38, 0.96, 14.184], [2.193, 7.269, 17.614], [4.244, 2.025, 18.244], [10.31, 10.451, 21.075], [6.307, 8.76, 22.953], [5.196, 3.507, 23.246], [4.214, 5.43, 20.581], [5.501, 5.801, 18.939], [6.309, 1.756, 22.96], [8.016, 6.968, 20.308], [10.45, 7.009, 23.235], [9.301, 8.696, 20.473], [9.082, 7.012, 24.705], [6.639, 0.006, 24.771], [7.784, 8.76, 24.338], [9.035, 5.26, 22.752], [3.684, 8.621, 20.634], [1.385, 3.508, 24.773], [9.08, 0.011, 24.715], [3.781, 1.755, 22.766], [1.987, 8.952, 19.674], [1.591, 9.403, 17.696], [10.288, 5.847, 15.936], [7.786, 1.757, 24.343], [10.447, 0.011, 23.24], [3.829, 3.504, 24.722], [4.214, 1.795, 20.336], [7.978, 2.383, 20.964], [6.309, 5.26, 22.952], [6.64, 3.512, 24.768], [1.387, 7.006, 24.768], [2.912, 5.237, 19.046], [9.08, 3.51, 24.708], [6.544, 7.646, 19.108], [3.781, 5.254, 22.766], [4.0, 6.219, 17.587], [1.063, 1.76, 22.958], [6.641, 7.01, 24.766], [10.059, 3.317, 21.08], [9.098, 8.659, 16.713], [4.493, 8.088, 18.837], [8.674, 1.973, 12.479], [10.264, 2.703, 15.976], [5.222, 7.152, 21.142], [4.858, 7.471, 16.188], [6.403, 1.542, 20.047], [6.824, 2.301, 17.248], [8.691, 10.35, 17.191], [2.125, 7.208, 13.732], [4.95, 9.307, 16.276], [8.411, 8.836, 14.909], [0.596, 1.999, 15.584], [6.364, 7.027, 13.678], [6.89, 2.576, 12.965], [4.973, 0.722, 12.644], [6.121, 10.034, 14.967], [0.876, 0.657, 18.271], [1.888, 4.877, 16.067], [5.11, 2.741, 16.769], [0.835, 5.365, 16.011], [9.906, 8.286, 11.658], [4.68, 4.522, 16.645], [6.826, 6.149, 14.277], [2.29, 2.047, 20.334], [2.844, 8.087, 13.923]]}, "structure_after_r2SCAN": {"cell_angstrom": [10.5, 10.5, 30.0], "elements": "O O Si O Si O Si O O O O Si O Si O O Si O O O O O O Si O O O O Si O O O Si Si Si O O Si O O Si O Si O O Si Si O O Si O Si Si O Si Si O O O O O O O O O O O Si O O Si Si O O Hf Hf O O O Hf Hf O O O O Hf Hf O Hf O Hf Hf O O O O O O O Hf Hf O O O O O O O O O Hf Hf O O O Hf Hf O O Hf O Hf O O O O Hf O Hf Hf O Hf Hf O O O O O Hf O Hf O O O Ta O Ta O O O O O O O Ta O C O O O O O O Ta C O O C O C", "tags": "00001100111011010101000000110000100001011011001110101111010001100100101011122122111212212221211121221111211112211212122221222111222112221212122111111111111111111111111111", "positions_angstrom": [[2.664, 7.051, 7.443], [5.564, 3.476, 7.915], [6.219, 0.589, 6.945], [2.446, 10.055, 8.855], [4.059, 4.303, 11.719], [6.11, 0.258, 10.34], [6.163, 3.412, 6.414], [1.375, 8.033, 5.41], [7.392, 9.862, 12.556], [6.625, 6.738, 10.06], [7.953, 5.014, 14.631], [8.824, 4.387, 7.232], [4.735, 5.813, 11.762], [5.581, 2.189, 13.289], [7.292, 1.156, 8.057], [0.382, 5.661, 11.303], [5.41, 6.345, 5.921], [4.048, 7.209, 9.732], [6.736, 7.254, 5.611], [0.417, 10.14, 10.056], [0.376, 8.959, 7.662], [8.032, 5.595, 7.912], [9.531, 3.603, 8.472], [0.558, 3.048, 8.494], [3.46, 4.846, 8.493], [6.916, 9.828, 6.21], [5.559, 2.124, 14.93], [8.237, 1.888, 10.522], [0.179, 8.973, 6.064], [4.008, 6.889, 5.227], [3.392, 2.081, 8.515], [5.607, 4.732, 5.597], [0.91, 4.129, 11.386], [7.649, 8.38, 6.402], [3.836, 6.4, 8.37], [9.908, 4.815, 6.092], [5.872, 1.86, 5.948], [7.929, 10.171, 14.092], [5.21, 6.528, 7.519], [1.218, 7.698, 9.795], [9.689, 9.773, 10.999], [7.77, 8.082, 8.012], [5.233, 7.091, 10.846], [9.228, 6.768, 9.737], [9.162, 8.438, 5.765], [3.307, 0.58, 7.892], [7.838, 6.795, 8.969], [9.777, 0.44, 12.097], [10.274, 3.341, 12.309], [0.934, 4.253, 5.986], [2.437, 4.301, 11.896], [4.21, 3.451, 8.778], [7.519, 0.702, 9.639], [4.56, 3.394, 12.945], [1.154, 9.152, 9.048], [5.937, 10.053, 11.81], [0.987, 2.714, 5.364], [4.536, 3.535, 10.367], [1.383, 4.032, 7.516], [1.86, 5.415, 5.353], [4.829, 0.07, 7.641], [1.038, 3.236, 10.02], [8.435, 9.887, 9.963], [2.594, 0.757, 6.437], [7.766, 3.491, 6.433], [8.477, 8.015, 17.334], [0.278, 0.039, 5.557], [2.464, 6.873, 5.823], [5.312, 8.545, 11.607], [0.528, 1.597, 7.746], [10.481, 7.079, 10.666], [1.073, 1.298, 6.216], [8.55, 4.583, 20.294], [5.827, 3.988, 20.897], [2.31, 7.095, 19.183], [3.556, 9.193, 24.13], [2.086, 9.196, 22.736], [8.586, 9.871, 19.535], [10.056, 9.204, 22.529], [3.558, 2.191, 24.129], [8.312, 1.201, 18.175], [9.895, 2.121, 19.164], [11.386, 5.764, 18.836], [2.41, 0.444, 24.55], [3.34, 9.062, 13.878], [3.557, 5.689, 24.127], [11.474, 3.942, 23.014], [11.103, 8.722, 18.452], [8.811, 5.694, 24.114], [4.855, 7.441, 24.5], [6.22, 7.443, 23.024], [1.434, 1.952, 19.746], [4.854, 0.442, 24.505], [1.452, 1.621, 14.956], [1.165, 9.113, 15.933], [11.436, 7.45, 20.892], [10.057, 2.193, 22.532], [6.815, 10.571, 17.604], [2.089, 5.691, 22.731], [6.218, 0.443, 23.027], [10.183, 5.701, 20.363], [5.557, 10.837, 20.832], [3.694, 7.253, 20.715], [4.004, 10.292, 16.526], [4.803, 9.197, 22.544], [8.535, 1.194, 14.09], [3.111, 7.587, 17.402], [5.077, 2.376, 18.115], [11.319, 10.878, 20.855], [7.332, 9.194, 22.731], [6.221, 3.942, 23.024], [5.185, 5.842, 20.36], [6.368, 6.239, 18.691], [7.334, 2.191, 22.737], [9.006, 7.385, 20.148], [11.476, 7.443, 23.013], [10.297, 9.125, 20.266], [10.107, 7.446, 24.482], [7.664, 0.441, 24.549], [8.809, 9.194, 24.116], [10.06, 5.695, 22.529], [4.625, 9.069, 20.397], [2.41, 3.943, 24.551], [10.106, 0.446, 24.492], [4.806, 2.19, 22.543], [2.943, 9.354, 19.416], [2.307, 9.766, 17.484], [10.476, 6.591, 15.885], [8.812, 2.192, 24.12], [11.472, 0.446, 23.017], [4.854, 3.938, 24.5], [5.201, 2.21, 20.178], [8.949, 2.8, 20.757], [7.334, 5.694, 22.73], [7.665, 3.946, 24.545], [2.413, 7.44, 24.545], [3.825, 5.569, 18.909], [10.105, 3.945, 24.485], [7.516, 8.094, 19.048], [4.806, 5.689, 22.544], [4.883, 6.448, 17.326], [2.088, 2.194, 22.735], [7.666, 7.445, 24.544], [11.072, 3.762, 20.87], [9.854, 8.976, 16.375], [5.498, 8.67, 18.524], [8.828, 2.059, 12.356], [10.502, 3.056, 16.075], [6.212, 7.624, 20.869], [5.652, 7.716, 16.01], [7.39, 1.971, 19.843], [7.642, 2.764, 17.022], [9.564, 10.688, 16.9], [1.853, 7.348, 13.391], [5.657, 9.52, 16.531], [9.02, 9.105, 14.653], [0.725, 2.326, 15.527], [7.279, 6.74, 13.23], [7.026, 2.688, 12.697], [5.166, 0.713, 12.682], [6.591, 10.078, 14.978], [1.743, 1.064, 18.048], [1.89, 5.285, 15.728], [5.877, 2.992, 16.584], [0.943, 5.94, 15.825], [9.944, 8.288, 11.634], [5.329, 4.746, 16.37], [7.61, 5.881, 13.935], [3.269, 2.427, 20.146], [2.586, 8.214, 13.646]]}, "run_times": ["melt and quench of 2 cells with the learned potential PET-MAD, 64 runs (170 atoms): 2,721 to 7,234 s each on 4 vCPUs (AMD EPYC, Intel Xeon).", "r²SCAN relaxation, 125 runs (170 atoms): 143 to 1,451 s each on 16 vCPUs (AMD EPYC, Intel Xeon).", "HSE06 single point, 4 runs (170 atoms): 526 to 774 s each on 16 vCPUs (AMD EPYC, Intel Xeon)."]}